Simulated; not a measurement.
{"formula": "LaAuAs", "space_group": "P3m1", "property": "plasma frequency and Fermi velocity", "method": {"name": "r²SCAN", "program": "The DFT code and BoltzTraP2 26.3.1", "known_error": "In our tests on 28 metals, its plasma frequencies missed the measured ones by 13% in the median and were mostly too high, most of all in the magnets Fe and FeSn, at 1.7 and 2.6 times the measured."}, "notes": ["BoltzTraP2 interpolated the bands from 349 irreducible k-points. The sums over the Fermi surface are at 300 K, without spin–orbit coupling. The plasma frequency is Drude's, unscreened. All electrons are taken to have one mean free path λ, which isn't calculated. Correlations that make electrons heavier are left out."], "caution": "The crystal's structure or ground state is in some doubt; see the notes after the results.", "values": {"plasma_frequency_eV": 3.48, "rms_fermi_velocity_1e5_m_per_s": 4.7, "resistivity_times_mean_free_path_1e-16_ohm_m2": 20.2, "lowest_plasma_frequency_eV": 3.35, "highest_plasma_frequency_eV": 3.71, "resistivity_times_mean_free_path_along_best_axis_1e-16_ohm_m2": 16.9, "resistivity_times_mean_free_path_along_worst_axis_1e-16_ohm_m2": 22.3}, "structure": {"cell": {"a": 4.401, "c": 4.301}, "sites": [["La", "1a", 0, 0, 0], ["Au", "1b", "1/3", "2/3", 0.4405], ["As", "1c", "2/3", "1/3", 0.5508]], "relaxed_in": "r²SCAN", "starting_structure": "a calculated one from the Alexandria database"}, "ground_state": {"method": "r²SCAN", "program": "dft", "energy_above_hull_meV_per_atom": 108, "magnetic_order": "none"}, "notes_on_the_results": {"notes": ["The plasma frequency is 3.35 eV in the ab plane and 3.71 along c, with a root mean square of 3.48. On their own k-mesh, these sums have 0.50 states per eV and atom at the Fermi level.", "The resistivity times λ is 22.3 × 10⁻¹⁶ Ω m² in the ab plane and 16.9 along c, with a harmonic mean of 20.2.", "The remaining notes are on the crystal's structure and ground state.", "Another structure of this formula, one built by analogy with a form of LaAuSb, in space group P6_3/mmc, lies 33 meV per atom below the crystal."]}, "run_times": {"this_property": ["r²SCAN single point with band energies, 3 runs (3 atoms, 675 k-points): from 15 s (bands at 126 k-points) to 27 s (bands at 320 k-points) on 4 vCPUs (Intel Xeon), summing to 62 s.", "BoltzTraP2, band interpolation and Boltzmann transport, 2 runs (3 atoms, 4 bands): 5 s (126 irreducible k-points) and 6 s (349 irreducible k-points) on 4 vCPUs (AMD EPYC).", "Together these used 4.9 vCPU-minutes."]}}